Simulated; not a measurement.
{"formula": "AcMnAsO6", "space_group": "P312", "property": "magnetic ordering temperature, exchange couplings and magnons", "method": {"name": "r²SCAN+U (U = 1.7 eV on Mn) fit to collinear orders' energies, with a classical Monte Carlo", "program": "The DFT code and UppASD 6.0.2", "known_error": "On oxides and fluorides with a U it was mostly too low, and came within a quarter of the measured ordering temperature for 7 of 9 in our first test but only 1 of 11 in a second, where it gave 0.1 to 2 times the measured one, and it was far too high for a ferromagnetic iodide."}, "notes": ["These values belong to the calculated collinear order, which may well not be the real one, and another order would have others.", "The couplings are from the energies of collinear orders, with the relaxed crystal held. 16 runs were made, in cells of up to 36 atoms. The k-meshes have 20 to 48 points.", "The model leaves out anisotropy, which can hold a collinear order against a small gain.", "The Curie–Weiss temperature is much rougher than an ordering temperature, and can have the wrong sign where couplings compete.", "A coupling's neighbours are the number of such pairs that an atom of its first site has, on average.", "With the same couplings, quantum spins S would have mean-field and Curie–Weiss temperatures (S + 1)/S times as large as these classical ones.", "With a U the couplings and magnons may still be too strong. Classical spins order too low, which can hide that in the temperature.", "The values leave out spin–orbit coupling.", "The remaining notes are on the crystal's structure and ground state.", "In our tests on oxides, the gap in r²SCAN with a U missed measured ones by 0.5 eV on average, and was about as often too wide as too narrow.", "r²SCAN+U can choose the wrong magnetic order, or give one to a crystal that really has none."], "caution": "Some of these results are doubtful; see the notes after them.", "structure": {"cell": {"a": 4.971, "c": 5.39}, "sites": [["Mn", "1a", 0, 0, 0], ["Ac", "1d", "1/3", "2/3", 0.5], ["As", "1e", "2/3", "1/3", 0], ["O", "6l", 0.343, 0.0553, 0.8057]], "relaxed_in": "r²SCAN+U (U = 1.7 eV on Mn)", "starting_structure": "a calculated one from the Alexandria database"}, "values": {"neel_temperature_K": null, "mean_field_temperature_K": null, "curie_weiss_temperature_K": -3.8, "model_keeps_the_order": false, "magnon_bandwidth_meV": null, "mean_spins_with_what_they_induce_μB": {"Mn": 3.0}, "chief_couplings": [{"pair": "Mn–Mn", "distance_Å": 4.97, "neighbours": 6, "spins": "67% opposed", "J_meV": -0.15}, {"pair": "Mn–Mn", "distance_Å": 5.39, "neighbours": 2, "spins": "parallel", "J_meV": 0.07}, {"pair": "Mn–Mn", "distance_Å": 7.33, "neighbours": 6, "spins": "67% opposed", "J_meV": -0.04}]}, "ground_state": {"method": "r²SCAN+U", "program": "dft", "energy_above_hull_meV_per_atom": 41, "magnetic_order": "antiferromagnetic"}, "notes_on_the_results": {"notes": ["They are fitted to E = −Σ J e·e over pairs of unit vectors, so a positive J favours parallel spins. There are 5 couplings, out to 8.6 Å, which take in those of longer bonds. Of the couplings, 2 are too small to tell from none, and taken as none. The fit misses the energies by 0.01 meV per spin, where those energies span 0.76 meV per spin.", "All of one atom's couplings add up to: Mn +0.52 meV. In such a sum each counts as positive where it favours this order. In the model, parallel spins lie 0.75 meV per spin above this order, with the structure held.", "Cooled in UppASD, the model ends in a spiral or canted state, 0.12 meV per spin below this order. That gain is 32.5% of the cooled state's energy. In that state the Mn–Mn pairs at 4.97 Å that are parallel in this order have a mean cosine of −0.50, and the Mn–Mn pairs at 4.97 Å that are opposed in this order have a mean cosine of −0.50.", "In a classical Monte Carlo (UppASD) the cooled state orders at 1.9 K, against 3.0 K in mean field. Since that state isn't the collinear order that was calculated, neither of its temperatures is given as a value."]}, "run_times": {"this_property": ["r²SCAN+U single point, 6 runs (18 atoms, spin-polarised): from 53 s (48 k-points) to 2.2 min (45 k-points) on 4 vCPUs (Intel Xeon), summing to 8.7 min.", "r²SCAN+U single point, 10 runs (36 atoms, spin-polarised): from 31 s (24 k-points) to 2.1 min (20 k-points) on 16 vCPUs (Intel Xeon), summing to 12 min.", "UppASD, classical Heisenberg Monte Carlo temperature scan with the model's ground state (2 spins and 14 couplings per cell, supercells of some thousands of spins): 26 s on 16 vCPUs (Intel Xeon).", "Together these used 4.0 vCPU-hours."]}}